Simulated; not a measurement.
{"material": "amorphous Nb₁₁Te₈₉ oxide", "nominal_atomic_percent": {"Nb": 3.6, "O": 67.27, "Te": 29.13}, "how_its_cells_were_made": "The learned potential PET-MAD-S 1.6 cooled 6 melts of about 100 atoms (starting temperature 2500 to 2900 K) at 55 to 65 K/ps, with its pressure corrected to DFT's, to 45% of their starting temperature, and then to 300 K in a few ps. VASP, in r²SCAN+rVV10 without spin, then relaxed each glass's atoms and volume at 0 K. Springs kept the hot anions from pairing. So fast a quench leaves more disorder than a real glass has, and the composition may really crystallise or unmix.", "cell": "Number 2 of 6. One cell's values scatter about the glass's.", "atoms_in_the_cell": {"Nb": 4, "O": 68, "Te": 29}, "structure": {"method": "A learned potential's quench, last relaxed in r²SCAN+rVV10 by our DFT code.", "cubic_cell_side_angstrom": 11.648, "positions_angstrom": {"Nb": [[10.19, 1.51, 6.49], [6.78, 11.0, 10.67], [10.87, 1.07, 1.39], [9.06, 9.47, 1.75]], "O": [[2.59, 3.04, 6.79], [3.92, 7.48, 10.78], [6.69, 3.42, 6.37], [0.48, 11.4, 9.48], [10.39, 9.05, 5.75], [8.39, 10.77, 3.21], [9.97, 5.58, 0.37], [0.8, 1.23, 0.11], [7.66, 10.18, 0.46], [11.31, 0.29, 5.41], [11.34, 4.2, 2.29], [8.83, 2.15, 7.91], [10.41, 9.39, 9.61], [7.38, 9.69, 5.51], [5.06, 2.74, 11.24], [3.03, 8.26, 5.91], [10.61, 6.81, 7.78], [9.26, 5.13, 9.5], [10.28, 8.61, 3.08], [2.5, 5.41, 7.94], [7.56, 8.21, 2.34], [5.65, 0.26, 9.09], [7.58, 1.1, 11.1], [1.63, 3.3, 4.42], [1.79, 5.48, 2.54], [1.02, 4.92, 0.08], [9.99, 2.19, 0.04], [8.12, 10.68, 9.34], [11.39, 7.07, 10.3], [7.69, 3.35, 1.4], [10.37, 10.93, 1.23], [11.41, 2.27, 7.49], [4.3, 7.81, 8.14], [0.29, 4.93, 6.34], [2.98, 0.9, 10.06], [6.63, 3.08, 9.06], [4.59, 2.44, 4.77], [0.5, 1.58, 2.68], [0.83, 7.55, 4.7], [5.26, 1.77, 2.16], [1.65, 10.33, 4.72], [4.3, 1.07, 7.02], [1.87, 7.75, 0.91], [7.49, 6.45, 0.06], [5.64, 9.42, 10.14], [9.8, 2.83, 5.15], [2.64, 3.71, 10.25], [10.18, 11.35, 7.65], [9.64, 8.26, 0.52], [7.77, 5.0, 4.55], [3.9, 4.16, 2.64], [4.36, 8.76, 1.41], [8.43, 0.48, 5.82], [5.59, 5.98, 6.24], [1.77, 8.76, 9.85], [4.98, 5.21, 9.85], [0.23, 4.48, 9.2], [3.46, 11.39, 2.02], [5.83, 5.95, 2.27], [4.98, 10.18, 6.88], [7.34, 2.08, 3.89], [8.4, 7.3, 5.81], [3.73, 6.84, 3.76], [4.33, 9.7, 4.05], [1.92, 0.28, 6.98], [6.77, 8.2, 7.71], [9.55, 1.57, 2.64], [5.16, 11.61, 0.13]], "Te": [[4.13, 11.21, 8.25], [7.61, 6.36, 1.96], [6.98, 1.98, 7.55], [2.13, 4.86, 6.15], [2.51, 8.6, 4.1], [7.34, 5.34, 6.33], [8.42, 8.85, 6.88], [1.81, 5.35, 9.88], [0.2, 8.27, 8.91], [4.02, 1.37, 0.67], [8.88, 3.16, 3.48], [5.56, 3.23, 3.37], [7.31, 11.41, 4.56], [0.1, 5.92, 1.37], [2.96, 1.55, 5.65], [8.22, 2.88, 11.33], [1.2, 1.48, 9.92], [0.65, 10.63, 6.29], [2.86, 8.92, 11.55], [9.28, 6.76, 10.67], [4.95, 10.28, 2.35], [10.05, 11.27, 9.5], [1.47, 3.32, 2.57], [4.63, 3.44, 9.49], [10.58, 7.55, 4.62], [5.49, 7.55, 9.65], [5.06, 8.23, 6.39], [3.74, 6.02, 2.09], [10.49, 4.92, 7.94]]}}, "density": {"method": "The volume that VASP's r²SCAN+rVV10 gave after the learned potential's quench.", "known_error": "It was 4% from the measured density (root mean square) in 45 oxide glasses and dense films.", "g_per_cm3": 5.42}, "thermal_conductivity": {"method": "Calculated by the harmonic theory of Allen and Feldman, in r²SCAN+rVV10 without spin, by our plane-wave PAW DFT code. That relaxed the cell's atoms again at its volume, to 0.003 eV/Å, and found its force constants by perturbation theory, at 500 eV and Γ. They were interpolated to 4×4×4 wavevectors, with the long-ranged forces of the Born charges. A mode's diffusivity sums its couplings to the others by the heat flux, and we gave that sum's delta function a Gaussian's standard deviation of 0.91 meV, which is four spacings of the lower half of the modes. The modes have Bose–Einstein statistics, and the structure is frozen at every temperature. Anharmonicity, the long free paths of sound waves, any electrons' heat and a film's interfaces are left out.", "known_error": "It usually reads low, and it failed its check on films. For about 55 bulk oxide glasses at room temperature, it gave a median 0.8 of the measured value, and 0.65 to 1.1 for eight in ten. About a quarter of those were measured as diffusivities, which we multiplied by our own heat capacities. For 19 oxide and nitride films the median was 0.8 too, but that range was 0.5 to 1.6, and it predicted the changes between one laboratory's films no better than assuming none. In–Zn and In–Ga–Zn oxides read 0.45 to 0.75, and no oxide of Hf or Zr could be checked. Other temperatures are nearly unchecked, and the cold values can be much lower still, as Si₃N₄'s was at 100 K.", "cautions": ["Some of these results are doubtful; see the notes after them."], "at_300_k_w_per_m_k": 0.561, "along_x_y_and_z_at_300_k_w_per_m_k": [0.588, 0.531, 0.563], "by_temperature_w_per_m_k": {"100 K": 0.328, "150 K": 0.419, "200 K": 0.482, "250 K": 0.527, "300 K": 0.561, "400 K": 0.603, "500 K": 0.628, "600 K": 0.642}, "notes_on_the_results": {"cautions": ["In this cell, some interpolated modes away from Γ are imaginary, and are left out."]}}, "dielectric_response": {"method": "Perturbation theory in r²SCAN+rVV10 by our DFT code, on a shifted 2×2×2 mesh, with the ions' part from the harmonic modes at Γ. One soft mode can dominate that part in a cell.", "known_error": "These weren't themselves checked against measurements. In 356 oxide cells both constants were a median 2% above those of a method in VASP, whose static constant erred by about 25% against measured oxides. That one was 1.6 to 1.8 times too high for five of nine films with much La or Zr, and only 0.4 to 0.6 of the four highest measured constants, those of Nb₂O₅, SrTa₂O₆, LaLuO₃ and a bismuth borate.", "electronic_dielectric_constant": 4.73, "static_dielectric_constant": 34.7, "mean_born_charges_e": {"Nb": 6.92, "O": -2.36, "Te": 4.57}}, "run_times": ["r²SCAN+rVV10 relaxation, perturbation theory with a field and Allen–Feldman sums in our DFT code (101 atoms): 892 s on 16 vCPUs (AMD EPYC)."]}